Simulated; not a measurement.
{"formula": "RbBaCrH6", "space_group": "F-43m", "property": "magnetocrystalline anisotropy and orbital moments", "method": {"name": "r²SCAN with spin–orbit coupling, in the projected form, by second variation", "program": "dft", "known_error": "On insulators with first-row d³ or high-spin d⁵ ions in our tests, it missed the measured anisotropy by up to 0.35 meV per magnetic atom. On eight of those in the DFT code, second variation missed by up to 0.13 meV, which was half of that crystal's measured value, and gave the wrong sign for one with a tiny anisotropy. r²SCAN has no unique form for spins that can tilt. On 60 random magnets with small cells, in the DFT code but with older PAW data and coarser k-meshes, the spin–orbit part in its multicollinear form, which we trust less, differed from the projected form's by a median of 21%, and had the other sign for 6. In the projected form, second variation came within 10% of self-consistent runs for 56 of the 58 of those that had both."}, "notes": ["The anisotropy is for 0 K, and includes the dipolar energy. We haven't tested the orbital moments against measurements.", "The remaining notes are on the crystal's structure and ground state.", "r²SCAN can choose the wrong magnetic order, or give one to a crystal that really has none."], "caution": "Some of these results are doubtful; see the notes after them.", "structure": {"cell": {"a": 8.179}, "sites": [["Rb", "4a", 0, 0, 0], ["Ba", "4b", 0.5, 0.5, 0.5], ["Cr", "4c", 0.25, 0.25, 0.25], ["H", "24g", 0.0379, 0.25, 0.25]], "relaxed_in": "r²SCAN", "starting_structure": "a calculated one, made by putting other elements into a structure from the Materials Project or the Crystallography Open Database and relaxing it with the learned potential PET-OMat"}, "values": {"anisotropy_constant_MJ_per_m3": -0.0077, "anisotropy_energy_meV_per_magnetic_atom": -0.0066, "easy_plane_at_right_angles_to": "c", "direction_is_clear_of_the_known_error": false, "orbital_moments_μB": {"spins along c": {"Cr": -0.017}, "spins along a": {"Cr": -0.017}}}, "ground_state": {"method": "r²SCAN", "program": "dft", "energy_above_hull_meV_per_atom": 0, "magnetic_order": "antiferromagnetic"}, "notes_on_the_results": {"notes": ["In the calculated order, spins are opposed in 2/3 of the Cr–Cr pairs at 5.78 Å and in none at 8.18 Å. The real crystal's pattern can be another.", "Spin–orbit coupling is added to the collinear state by second variation. In r²SCAN the spin moments within atomic spheres are Cr ±2.10 μB. Without spin–orbit coupling, and on a rough k-mesh, the gap is about 3.3 eV.", "The spins come out lying in the plane at right angles to c. Along c they cost 0.0066 meV per magnetic atom more, so K = −0.0077 MJ/m³. K is less than semilocal functionals usually miss by in an insulator, so which direction is easier isn't settled. The order has less symmetry than the crystal, and this is for the domain whose spins are reversed by the shortest step along [011] and kept by that along [110].", "In meV per magnetic atom, the energy along a less that along c is made of +0.0041 from spin–orbit coupling in second variation and −0.0107 from the dipolar fields between the atoms (without a sample's shape). Half the change in each element's spin–orbit energy is Rb +0.0003, Ba +0.0033, Cr +0.0005, H +0.0000. That splits what two elements cause together equally between them, and would add up to the first part if second order were exact.", "Orbital moments are means over a site's atoms, projected on orthogonalised (Löwdin) atomic orbitals, in second variation, and positive where parallel to the atom's spin.", "The dipolar part is summed over the spin density of the run without spin–orbit coupling. It leaves out each atom's field on itself, taking an atom to be all the points that lie nearest to it.", "In its projected form, r²SCAN sees the spin density only along the direction that is being tested, so a tilt of the spins away from that direction has no exchange field.", "The finest k-mesh has 256 points, with a smearing of 0.05 eV. The directions are compared by their free energies at that smearing. The PAW data and the cutoff, of 561 eV, are the defaults of the DFT code.", "The remaining notes are on the crystal's structure and ground state.", "Without a U, the gap in r²SCAN of a compound with moments on an open d shell can be several times too narrow."]}, "run_times": {"this_property": ["r²SCAN single point (18 atoms, 32 k-points, spin-polarised): 46 s on 4 vCPUs (Intel Xeon).", "NumPy and SciPy, dipolar sum over the spin density: 24 s on 4 vCPUs (Intel Xeon).", "r²SCAN single point with force-theorem magnetic anisotropy, continued from the converged state, 2 runs (18 atoms, 32 k-points, spin-polarised): 1.9 min and 6.7 min (256-point k-mesh for the non-self-consistent bands) on 4 vCPUs (Intel Xeon).", "Together these used 39 vCPU-minutes."]}}